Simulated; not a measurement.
{"material": "amorphous Ti₀.₇Ba₀.₃O₁.₄₆N₀.₁₆ on GaN", "family": "amorphous insulators on GaN and silicon carbide", "design": {"channel": "GaN", "host": "Ti", "guest": "Ba", "share": 0.3, "nitrogen": 0.1}, "what": "one periodic stack of amorphous Ti₀.₇Ba₀.₃O₁.₄₆N₀.₁₆ and GaN(0001), with two interfaces", "formula": "Ba12Ga120Ti28H18N128O65", "method": "Quenched from the melt with the learned potential PET-MAD, and partly relaxed in r²SCAN with the channel's inner planes held. The barriers use this stack's line-up, HSE06 edges for the channel, and dielectric-dependent PBE0 edges for the vibrating glass. The channel is two mirrored halves, whose backs are capped with hydrogen and face each other across a gap.", "check_against_measurements": {"summary": "Barriers for holes were compared with 18 photoemission values from three groups, mostly of simple oxides on GaN. A change of insulator within one group's values was 0.63 eV off, against 1.03 eV for predicting no change, but among the metal oxides alone it was hardly better than predicting no change. Barriers for electrons failed the same check (1.6 eV off, no better than no change), and oxynitrides, the interface's own dipole and the other properties are unchecked.", "properties": {"barrier for holes": {"bar": "missed, with an error in a change of 0.63 eV, where 0.5 was allowed and predicting no change gives 1.03", "least_change_taken_as_resolved": "0.65 eV"}}, "failed": {"barrier for electrons": "an error in a change of 1.63 eV, against a bar of 0.50 and 1.60 for predicting no change"}}, "known_limit": "Against 12 measured cases on GaN and SiC, ten of this method's conduction edges were within about 0.8 eV, as often high as low. MgO's was about 3 eV too low, and that of an oxide of Al and Ti 1.5 eV too high. So a change in the barrier for electrons between insulators was no better than predicting none.", "caveats": ["By our own rule, a cell is partly crystallised if its cations' strongest Bragg peak is over half a perfect crystal's. Glassy ones have 0.15 to 0.4 of it, and some lie between.", "The hybrid's gaps of these glasses can miss those of real films by about 2 eV either way. Silica's is 9.9 eV against a measured 8.9 (Afanas'ev and Stesmans, 2000), and MgO's barriers on GaN are 2.3 eV for holes and 0.1 for electrons, against a measured 1.2 and 2.8 (Supardan and colleagues, 2019)."], "against_photoemission": "This very pair wasn't compared. In the check's TiO₂ on GaN, the insulator's conduction edge over the channel's valence edge is 0.53 eV above one group's measured value, and the barrier for holes is 0.34 eV above one group's measured value. Nitrogen moves the valence edge, and this design may miss by another amount.", "quench_ps": 13.8, "partly_crystallised": false, "strongest_bragg_peak_of_the_cations": 0.228, "barriers_ev": {"electrons": 0.841, "holes": 0.658}, "r2scan_gap_at_one_k_point_ev": 1.534, "largest_force_left_ev_angstrom": 0.142, "structure_from_learned_potential": {"lattice_angstrom": [[9.567, 5.524, 0.0], [-9.567, 5.524, 0.0], [0.0, 0.0, 47.417]], "sites_fractional": [["Ga", 0.9847, 0.5103, 0.5936], ["Ga", 0.167, 0.8375, 0.5939], ["Ga", 0.9977, 0.9979, 0.5919], ["Ga", 0.1636, 0.3409, 0.5907], ["Ga", 0.3356, 0.6779, 0.5946], ["Ga", 0.3288, 0.1662, 0.593], ["Ga", 0.4971, 0.5011, 0.5932], ["Ga", 0.6672, 0.8302, 0.5928], ["Ga", 0.4973, 0.0026, 0.5907], ["Ga", 0.6649, 0.3338, 0.5826], ["Ga", 0.8427, 0.6511, 0.5939], ["Ga", 0.8355, 0.1669, 0.5905], ["N", 0.1636, 0.6694, 0.5798], ["N", 0.3296, 0.0029, 0.5777], ["N", 0.1632, 0.17, 0.5786], ["N", 0.3341, 0.5086, 0.5791], ["N", 0.5045, 0.8378, 0.5784], ["N", 0.4949, 0.3319, 0.5787], ["N", 0.6719, 0.6619, 0.5808], ["N", 0.8322, 0.9976, 0.5782], ["N", 0.6679, 0.1668, 0.5775], ["N", 0.8264, 0.4949, 0.5729], ["N", 0.9978, 0.8306, 0.5794], ["N", 0.9968, 0.3429, 0.5793], ["Ga", 0.1667, 0.6673, 0.5383], ["Ga", 0.3318, 0.9998, 0.537], ["Ga", 0.1659, 0.1667, 0.5373], ["Ga", 0.3336, 0.5023, 0.5376], ["Ga", 0.5003, 0.8329, 0.5374], ["Ga", 0.4969, 0.3331, 0.5363], ["Ga", 0.6684, 0.6657, 0.5384], ["Ga", 0.8331, 0.9987, 0.537], ["Ga", 0.6669, 0.1647, 0.5358], ["Ga", 0.8349, 0.5016, 0.5338], ["Ga", 0.0, 0.8325, 0.5378], ["Ga", 0.9997, 0.3358, 0.5375], ["N", 0.0, 0.5, 0.5234], ["N", 0.1667, 0.8333, 0.5234], ["N", 0.0, 0.0, 0.5234], ["N", 0.1667, 0.3333, 0.5234], ["N", 0.3333, 0.6667, 0.5234], ["N", 0.3333, 0.1667, 0.5234], ["N", 0.5, 0.5, 0.5234], ["N", 0.6667, 0.8333, 0.5234], ["N", 0.5, 0.0, 0.5234], ["N", 0.6667, 0.3333, 0.5234], ["N", 0.8333, 0.6667, 0.5234], ["N", 0.8333, 0.1667, 0.5234], ["Ga", 0.0, 0.5, 0.4822], ["Ga", 0.1667, 0.8333, 0.4822], ["Ga", 0.0, 0.0, 0.4822], ["Ga", 0.1667, 0.3333, 0.4822], ["Ga", 0.3333, 0.6667, 0.4822], ["Ga", 0.3333, 0.1667, 0.4822], ["Ga", 0.5, 0.5, 0.4822], ["Ga", 0.6667, 0.8333, 0.4822], ["Ga", 0.5, 0.0, 0.4822], ["Ga", 0.6667, 0.3333, 0.4822], ["Ga", 0.8333, 0.6667, 0.4822], ["Ga", 0.8333, 0.1667, 0.4822], ["N", 0.1667, 0.6667, 0.4687], ["N", 0.3333, 1.0, 0.4687], ["N", 0.1667, 0.1667, 0.4687], ["N", 0.3333, 0.5, 0.4687], ["N", 0.5, 0.8333, 0.4687], ["N", 0.5, 0.3333, 0.4687], ["N", 0.6667, 0.6667, 0.4687], ["N", 0.8333, 1.0, 0.4687], ["N", 0.6667, 0.1667, 0.4687], ["N", 0.8333, 0.5, 0.4687], ["N", 0.0, 0.8333, 0.4687], ["N", 1.0, 0.3333, 0.4687], ["Ga", 0.1667, 0.6667, 0.4274], ["Ga", 0.3333, 1.0, 0.4274], ["Ga", 0.1667, 0.1667, 0.4274], ["Ga", 0.3333, 0.5, 0.4274], ["Ga", 0.5, 0.8333, 0.4274], ["Ga", 0.5, 0.3333, 0.4274], ["Ga", 0.6667, 0.6667, 0.4274], ["Ga", 0.8333, 1.0, 0.4274], ["Ga", 0.6667, 0.1667, 0.4274], ["Ga", 0.8333, 0.5, 0.4274], ["Ga", 0.0, 0.8333, 0.4274], ["Ga", 1.0, 0.3333, 0.4274], ["N", 0.0, 0.5, 0.4139], ["N", 0.1667, 0.8333, 0.4139], ["N", 0.0, 0.0, 0.4139], ["N", 0.1667, 0.3333, 0.4139], ["N", 0.3333, 0.6667, 0.4139], ["N", 0.3333, 0.1667, 0.4139], ["N", 0.5, 0.5, 0.4139], ["N", 0.6667, 0.8333, 0.4139], ["N", 0.5, 0.0, 0.4139], ["N", 0.6667, 0.3333, 0.4139], ["N", 0.8333, 0.6667, 0.4139], ["N", 0.8333, 0.1667, 0.4139], ["Ga", 0.0, 0.5, 0.3726], ["Ga", 0.1667, 0.8333, 0.3726], ["Ga", 0.0, 0.0, 0.3726], ["Ga", 0.1667, 0.3333, 0.3726], ["Ga", 0.3333, 0.6667, 0.3726], ["Ga", 0.3333, 0.1667, 0.3726], ["Ga", 0.5, 0.5, 0.3726], ["Ga", 0.6667, 0.8333, 0.3726], ["Ga", 0.5, 0.0, 0.3726], ["Ga", 0.6667, 0.3333, 0.3726], ["Ga", 0.8333, 0.6667, 0.3726], ["Ga", 0.8333, 0.1667, 0.3726], ["N", 0.1667, 0.6667, 0.3591], ["N", 0.3333, 1.0, 0.3591], ["N", 0.1667, 0.1667, 0.3591], ["N", 0.3333, 0.5, 0.3591], ["N", 0.5, 0.8333, 0.3591], ["N", 0.5, 0.3333, 0.3591], ["N", 0.6667, 0.6667, 0.3591], ["N", 0.8333, 1.0, 0.3591], ["N", 0.6667, 0.1667, 0.3591], ["N", 0.8333, 0.5, 0.3591], ["N", 0.0, 0.8333, 0.3591], ["N", 1.0, 0.3333, 0.3591], ["H", 0.3333, 1.0, 0.3376], ["H", 0.1667, 0.1667, 0.3376], ["H", 0.3333, 0.5, 0.3376], ["H", 0.5, 0.8333, 0.3376], ["H", 0.6667, 0.6667, 0.3376], ["H", 0.6667, 0.1667, 0.3376], ["H", 0.8333, 0.5, 0.3376], ["H", 0.0, 0.8333, 0.3376], ["H", 1.0, 0.3333, 0.3376], ["Ga", 0.9974, 0.5007, 0.0012], ["Ga", 0.164, 0.8347, 0.0011], ["Ga", 0.998, 0.0007, 0.0016], ["Ga", 0.1643, 0.3328, 1.0], ["Ga", 0.332, 0.6685, 0.998], ["Ga", 0.3299, 0.1668, 0.0011], ["Ga", 0.4976, 0.5049, 0.9992], ["Ga", 0.6647, 0.8342, 0.0001], ["Ga", 0.4915, 0.9964, 0.0008], ["Ga", 0.6629, 0.3376, 0.0013], ["Ga", 0.8316, 0.6722, 0.9999], ["Ga", 0.8283, 0.1665, 0.0016], ["N", 0.1664, 0.6676, 0.0129], ["N", 0.331, 0.0013, 0.0147], ["N", 0.1638, 0.1681, 0.0144], ["N", 0.3295, 0.5022, 0.0128], ["N", 0.4977, 0.8333, 0.0132], ["N", 0.4955, 0.3371, 0.0132], ["N", 0.6636, 0.6679, 0.0139], ["N", 0.8303, 0.0011, 0.0136], ["N", 0.6603, 0.1661, 0.0134], ["N", 0.831, 0.5038, 0.0134], ["N", 0.9981, 0.8337, 0.0147], ["N", 0.9961, 0.3322, 0.0141], ["Ga", 0.1676, 0.667, 0.0545], ["Ga", 0.3332, 0.0003, 0.0553], ["Ga", 0.1664, 0.1671, 0.0551], ["Ga", 0.333, 0.5006, 0.0542], ["Ga", 0.4996, 0.8329, 0.0545], ["Ga", 0.4992, 0.3342, 0.0546], ["Ga", 0.6663, 0.6666, 0.0547], ["Ga", 0.8329, 0.9998, 0.055], ["Ga", 0.6656, 0.1663, 0.0549], ["Ga", 0.8333, 0.501, 0.0547], ["Ga", 0.9998, 0.833, 0.0552], ["Ga", 0.0, 0.3331, 0.055], ["N", 0.0, 0.5, 0.0683], ["N", 0.1667, 0.8333, 0.0683], ["N", 0.0, 0.0, 0.0683], ["N", 0.1667, 0.3333, 0.0683], ["N", 0.3333, 0.6667, 0.0683], ["N", 0.3333, 0.1667, 0.0683], ["N", 0.5, 0.5, 0.0683], ["N", 0.6667, 0.8333, 0.0683], ["N", 0.5, 0.0, 0.0683], ["N", 0.6667, 0.3333, 0.0683], ["N", 0.8333, 0.6667, 0.0683], ["N", 0.8333, 0.1667, 0.0683], ["Ga", 0.0, 0.5, 0.1095], ["Ga", 0.1667, 0.8333, 0.1095], ["Ga", 0.0, 0.0, 0.1095], ["Ga", 0.1667, 0.3333, 0.1095], ["Ga", 0.3333, 0.6667, 0.1095], ["Ga", 0.3333, 0.1667, 0.1095], ["Ga", 0.5, 0.5, 0.1095], ["Ga", 0.6667, 0.8333, 0.1095], ["Ga", 0.5, 0.0, 0.1095], ["Ga", 0.6667, 0.3333, 0.1095], ["Ga", 0.8333, 0.6667, 0.1095], ["Ga", 0.8333, 0.1667, 0.1095], ["N", 0.1667, 0.6667, 0.123], ["N", 0.3333, 1.0, 0.123], ["N", 0.1667, 0.1667, 0.123], ["N", 0.3333, 0.5, 0.123], ["N", 0.5, 0.8333, 0.123], ["N", 0.5, 0.3333, 0.123], ["N", 0.6667, 0.6667, 0.123], ["N", 0.8333, 1.0, 0.123], ["N", 0.6667, 0.1667, 0.123], ["N", 0.8333, 0.5, 0.123], ["N", 0.0, 0.8333, 0.123], ["N", 1.0, 0.3333, 0.123], ["Ga", 0.1667, 0.6667, 0.1643], ["Ga", 0.3333, 1.0, 0.1643], ["Ga", 0.1667, 0.1667, 0.1643], ["Ga", 0.3333, 0.5, 0.1643], ["Ga", 0.5, 0.8333, 0.1643], ["Ga", 0.5, 0.3333, 0.1643], ["Ga", 0.6667, 0.6667, 0.1643], ["Ga", 0.8333, 1.0, 0.1643], ["Ga", 0.6667, 0.1667, 0.1643], ["Ga", 0.8333, 0.5, 0.1643], ["Ga", 0.0, 0.8333, 0.1643], ["Ga", 1.0, 0.3333, 0.1643], ["N", 0.0, 0.5, 0.1778], ["N", 0.1667, 0.8333, 0.1778], ["N", 0.0, 0.0, 0.1778], ["N", 0.1667, 0.3333, 0.1778], ["N", 0.3333, 0.6667, 0.1778], ["N", 0.3333, 0.1667, 0.1778], ["N", 0.5, 0.5, 0.1778], ["N", 0.6667, 0.8333, 0.1778], ["N", 0.5, 0.0, 0.1778], ["N", 0.6667, 0.3333, 0.1778], ["N", 0.8333, 0.6667, 0.1778], ["N", 0.8333, 0.1667, 0.1778], ["Ga", 0.0, 0.5, 0.2191], ["Ga", 0.1667, 0.8333, 0.2191], ["Ga", 0.0, 0.0, 0.2191], ["Ga", 0.1667, 0.3333, 0.2191], ["Ga", 0.3333, 0.6667, 0.2191], ["Ga", 0.3333, 0.1667, 0.2191], ["Ga", 0.5, 0.5, 0.2191], ["Ga", 0.6667, 0.8333, 0.2191], ["Ga", 0.5, 0.0, 0.2191], ["Ga", 0.6667, 0.3333, 0.2191], ["Ga", 0.8333, 0.6667, 0.2191], ["Ga", 0.8333, 0.1667, 0.2191], ["N", 0.1667, 0.6667, 0.2326], ["N", 0.3333, 1.0, 0.2326], ["N", 0.1667, 0.1667, 0.2326], ["N", 0.3333, 0.5, 0.2326], ["N", 0.5, 0.8333, 0.2326], ["N", 0.5, 0.3333, 0.2326], ["N", 0.6667, 0.6667, 0.2326], ["N", 0.8333, 1.0, 0.2326], ["N", 0.6667, 0.1667, 0.2326], ["N", 0.8333, 0.5, 0.2326], ["N", 0.0, 0.8333, 0.2326], ["N", 1.0, 0.3333, 0.2326], ["H", 0.3333, 1.0, 0.2541], ["H", 0.1667, 0.1667, 0.2541], ["H", 0.3333, 0.5, 0.2541], ["H", 0.5, 0.8333, 0.2541], ["H", 0.6667, 0.6667, 0.2541], ["H", 0.6667, 0.1667, 0.2541], ["H", 0.8333, 0.5, 0.2541], ["H", 0.0, 0.8333, 0.2541], ["H", 1.0, 0.3333, 0.2541], ["N", 0.6389, 0.8568, 0.7928], ["Ti", 0.8298, 0.9553, 0.8007], ["O", 0.9522, 0.2711, 0.6781], ["O", 0.4225, 0.7175, 0.8503], ["O", 0.8541, 0.9774, 0.9105], ["O", 0.6577, 0.3875, 0.75], ["Ti", 0.8117, 0.828, 0.9394], ["O", 0.839, 0.1551, 0.6291], ["O", 0.5515, 0.7228, 0.6917], ["O", 0.3296, 0.0458, 0.6797], ["O", 0.8162, 0.1815, 0.9613], ["O", 0.9903, 0.4804, 0.9627], ["Ti", 0.0878, 0.824, 0.836], ["O", 0.5445, 0.9629, 0.6731], ["O", 0.8407, 0.3444, 0.8433], ["Ba", 0.8628, 0.6467, 0.7786], ["Ti", 0.1275, 0.047, 0.7827], ["O", 0.269, 0.9046, 0.7396], ["Ba", 0.8557, 0.541, 0.924], ["Ba", 0.0204, 0.1923, 0.726], ["O", 0.6645, 0.8069, 0.6316], ["O", 0.6628, 0.491, 0.8179], ["O", 0.2316, 0.1451, 0.7556], ["Ti", 0.642, 0.1676, 0.948], ["O", 0.3625, 0.7026, 0.9586], ["Ba", 0.8236, 0.7022, 0.6636], ["O", 0.25, 0.7788, 0.6855], ["Ti", 0.3422, 0.8363, 0.9343], ["Ti", 0.3651, 0.8935, 0.6496], ["N", 0.2262, 0.817, 0.8584], ["N", 0.139, 0.8841, 0.7962], ["O", 0.9524, 0.6444, 0.8345], ["O", 0.1957, 0.171, 0.8123], ["Ti", 0.7842, 0.4756, 0.8417], ["O", 0.3052, 0.1844, 0.6321], ["Ti", 0.4176, 0.8581, 0.865], ["O", 0.3017, 0.1503, 0.9628], ["O", 0.0039, 0.8507, 0.9167], ["Ti", 0.9349, 0.3119, 0.8102], ["N", 0.5847, 0.1301, 0.7831], ["O", 0.4863, 0.4881, 0.73], ["O", 0.7739, 0.1994, 0.7356], ["Ti", 0.2372, 0.8232, 0.7741], ["O", 0.1936, 0.8928, 0.6324], ["Ba", 0.5898, 0.6247, 0.8603], ["O", 0.0042, 0.9988, 0.6317], ["Ti", 0.4977, 0.6591, 0.9361], ["O", 0.1392, 0.1724, 0.6718], ["Ti", 0.1694, 0.2637, 0.8422], ["Ti", 0.3, 0.3476, 0.65], ["Ba", 0.4433, 0.351, 0.7834], ["O", 0.3975, 0.5466, 0.9092], ["O", 0.4912, 0.0497, 0.6273], ["O", 0.4435, 0.7185, 0.744], ["Ti", 0.5942, 0.009, 0.8066], ["O", 0.6735, 0.6976, 0.9168], ["O", 0.0951, 0.376, 0.8332], ["Ba", 0.1153, 0.538, 0.661], ["O", 0.8719, 0.8555, 0.8221], ["O", 0.6491, 0.3247, 0.9623], ["Ti", 0.0138, 0.0176, 0.893], ["O", 0.7256, 0.4919, 0.8754], ["O", 0.4891, 0.5268, 0.9606], ["O", 0.1596, 0.1243, 0.915], ["O", 0.3206, 0.4627, 0.6807], ["O", 0.1325, 0.636, 0.7715], ["Ti", 0.1817, 0.4922, 0.7672], ["Ti", 0.1566, 0.998, 0.9455], ["O", 0.399, 0.8492, 0.7925], ["Ti", 0.6289, 0.8613, 0.665], ["O", 0.3235, 0.3663, 0.8605], ["O", 0.2185, 0.4761, 0.7302], ["O", 0.3483, 0.5379, 0.7894], ["O", 0.9475, 0.9926, 0.7702], ["O", 0.4572, 0.464, 0.6312], ["Ba", 0.4132, 0.3193, 0.919], ["O", 0.0588, 0.9129, 0.866], ["Ba", 0.7827, 0.1428, 0.878], ["O", 0.6698, 0.4409, 0.6848], ["Ba", 0.6838, 0.243, 0.6584], ["N", 0.9128, 0.5741, 0.626], ["O", 0.4878, 0.9993, 0.9607], ["Ti", 0.1546, 0.847, 0.8945], ["N", 0.0441, 0.3262, 0.7775], ["Ti", 0.1611, 0.029, 0.6534], ["O", 0.7993, 0.6562, 0.7245], ["O", 0.6746, 0.8345, 0.9609], ["Ba", 0.1893, 0.5324, 0.8796], ["Ti", 0.4037, 0.5697, 0.7123], ["O", 0.8542, 0.4004, 0.7898], ["O", 0.1576, 0.3476, 0.6304], ["Ti", 0.728, 0.2769, 0.7631], ["Ti", 0.9942, 0.3313, 0.9472], ["O", 0.9799, 0.3533, 0.9111], ["O", 0.55, 0.0136, 0.8443], ["N", 0.4487, 0.8405, 0.9054], ["N", 0.3473, 0.7424, 0.6323], ["Ti", 0.6551, 0.4918, 0.7191], ["O", 0.8125, 0.9821, 0.6767], ["O", 0.8287, 0.695, 0.9617], ["O", 0.9958, 0.9809, 0.963], ["O", 0.8124, 0.1116, 0.8146], ["Ti", 0.9496, 0.1407, 0.6564], ["Ti", 0.2138, 0.9033, 0.7011], ["O", 0.6407, 0.2007, 0.9132], ["O", 0.1549, 0.7063, 0.9142], ["O", 0.0609, 0.8938, 0.6848], ["O", 0.143, 0.3272, 0.9614], ["Ti", 0.4601, 0.7248, 0.7812], ["Ba", 0.5415, 0.9699, 0.7268], ["O", 0.293, 0.9782, 0.9155], ["O", 0.0269, 0.144, 0.8658], ["O", 0.1828, 0.8589, 0.9629]]}, "structure_after_r2scan": {"lattice_angstrom": [[9.567, 5.524, 0.0], [-9.567, 5.524, 0.0], [0.0, 0.0, 47.417]], "sites_fractional": [["Ga", 0.9881, 0.5108, 0.5934], ["Ga", 0.169, 0.8366, 0.5941], ["Ga", 0.0005, 0.9977, 0.5925], ["Ga", 0.1661, 0.3394, 0.5908], ["Ga", 0.3364, 0.6758, 0.5941], ["Ga", 0.3312, 0.1661, 0.5929], ["Ga", 0.4989, 0.5005, 0.5929], ["Ga", 0.6689, 0.829, 0.5933], ["Ga", 0.5001, 0.0015, 0.591], ["Ga", 0.6673, 0.3338, 0.5837], ["Ga", 0.8452, 0.6514, 0.5939], ["Ga", 0.8377, 0.1663, 0.5913], ["N", 0.166, 0.6697, 0.5792], ["N", 0.3327, 0.0028, 0.578], ["N", 0.1653, 0.169, 0.5787], ["N", 0.3354, 0.5069, 0.5789], ["N", 0.5067, 0.8366, 0.5785], ["N", 0.4971, 0.3316, 0.5786], ["N", 0.6734, 0.6619, 0.5806], ["N", 0.8344, 0.997, 0.5787], ["N", 0.6704, 0.1667, 0.5779], ["N", 0.8281, 0.4943, 0.573], ["N", 0.0005, 0.8313, 0.5794], ["N", 0.999, 0.3416, 0.5794], ["Ga", 0.1669, 0.6675, 0.538], ["Ga", 0.3322, 0.9998, 0.5373], ["Ga", 0.166, 0.1666, 0.5374], ["Ga", 0.3336, 0.502, 0.5376], ["Ga", 0.5008, 0.8329, 0.5375], ["Ga", 0.4976, 0.3331, 0.5366], ["Ga", 0.6686, 0.6659, 0.5385], ["Ga", 0.8333, 0.9986, 0.5374], ["Ga", 0.6672, 0.165, 0.5362], ["Ga", 0.8346, 0.5013, 0.534], ["Ga", 0.0004, 0.8328, 0.5379], ["Ga", 0.9999, 0.3358, 0.5377], ["N", 0.0, 0.5, 0.5234], ["N", 0.1667, 0.8333, 0.5234], ["N", 0.0, 0.0, 0.5234], ["N", 0.1667, 0.3333, 0.5234], ["N", 0.3333, 0.6667, 0.5234], ["N", 0.3333, 0.1667, 0.5234], ["N", 0.5, 0.5, 0.5234], ["N", 0.6667, 0.8333, 0.5234], ["N", 0.5, 0.0, 0.5234], ["N", 0.6667, 0.3333, 0.5234], ["N", 0.8333, 0.6667, 0.5234], ["N", 0.8333, 0.1667, 0.5234], ["Ga", 0.0, 0.5, 0.4822], ["Ga", 0.1667, 0.8333, 0.4822], ["Ga", 0.0, 0.0, 0.4822], ["Ga", 0.1667, 0.3333, 0.4822], ["Ga", 0.3333, 0.6667, 0.4822], ["Ga", 0.3333, 0.1667, 0.4822], ["Ga", 0.5, 0.5, 0.4822], ["Ga", 0.6667, 0.8333, 0.4822], ["Ga", 0.5, 0.0, 0.4822], ["Ga", 0.6667, 0.3333, 0.4822], ["Ga", 0.8333, 0.6667, 0.4822], ["Ga", 0.8333, 0.1667, 0.4822], ["N", 0.1667, 0.6667, 0.4687], ["N", 0.3333, 1.0, 0.4687], ["N", 0.1667, 0.1667, 0.4687], ["N", 0.3333, 0.5, 0.4687], ["N", 0.5, 0.8333, 0.4687], ["N", 0.5, 0.3333, 0.4687], ["N", 0.6667, 0.6667, 0.4687], ["N", 0.8333, 1.0, 0.4687], ["N", 0.6667, 0.1667, 0.4687], ["N", 0.8333, 0.5, 0.4687], ["N", 0.0, 0.8333, 0.4687], ["N", 1.0, 0.3333, 0.4687], ["Ga", 0.1667, 0.6667, 0.4274], ["Ga", 0.3333, 1.0, 0.4274], ["Ga", 0.1667, 0.1667, 0.4274], ["Ga", 0.3333, 0.5, 0.4274], ["Ga", 0.5, 0.8333, 0.4274], ["Ga", 0.5, 0.3333, 0.4274], ["Ga", 0.6667, 0.6667, 0.4274], ["Ga", 0.8333, 1.0, 0.4274], ["Ga", 0.6667, 0.1667, 0.4274], ["Ga", 0.8333, 0.5, 0.4274], ["Ga", 0.0, 0.8333, 0.4274], ["Ga", 1.0, 0.3333, 0.4274], ["N", 0.0, 0.5, 0.4139], ["N", 0.1667, 0.8333, 0.4139], ["N", 0.0, 0.0, 0.4139], ["N", 0.1667, 0.3333, 0.4139], ["N", 0.3333, 0.6667, 0.4139], ["N", 0.3333, 0.1667, 0.4139], ["N", 0.5, 0.5, 0.4139], ["N", 0.6667, 0.8333, 0.4139], ["N", 0.5, 0.0, 0.4139], ["N", 0.6667, 0.3333, 0.4139], ["N", 0.8333, 0.6667, 0.4139], ["N", 0.8333, 0.1667, 0.4139], ["Ga", 0.0, 0.5, 0.3726], ["Ga", 0.1667, 0.8333, 0.3726], ["Ga", 0.0, 0.0, 0.3726], ["Ga", 0.1667, 0.3333, 0.3726], ["Ga", 0.3333, 0.6667, 0.3726], ["Ga", 0.3333, 0.1667, 0.3726], ["Ga", 0.5, 0.5, 0.3726], ["Ga", 0.6667, 0.8333, 0.3726], ["Ga", 0.5, 0.0, 0.3726], ["Ga", 0.6667, 0.3333, 0.3726], ["Ga", 0.8333, 0.6667, 0.3726], ["Ga", 0.8333, 0.1667, 0.3726], ["N", 0.1667, 0.6667, 0.3591], ["N", 0.3333, 1.0, 0.3591], ["N", 0.1667, 0.1667, 0.3591], ["N", 0.3333, 0.5, 0.3591], ["N", 0.5, 0.8333, 0.3591], ["N", 0.5, 0.3333, 0.3591], ["N", 0.6667, 0.6667, 0.3591], ["N", 0.8333, 1.0, 0.3591], ["N", 0.6667, 0.1667, 0.3591], ["N", 0.8333, 0.5, 0.3591], ["N", 0.0, 0.8333, 0.3591], ["N", 1.0, 0.3333, 0.3591], ["H", 0.3333, 1.0, 0.3376], ["H", 0.1667, 0.1667, 0.3376], ["H", 0.3333, 0.5, 0.3376], ["H", 0.5, 0.8333, 0.3376], ["H", 0.6667, 0.6667, 0.3376], ["H", 0.6667, 0.1667, 0.3376], ["H", 0.8333, 0.5, 0.3376], ["H", 0.0, 0.8333, 0.3376], ["H", 1.0, 0.3333, 0.3376], ["Ga", 0.0006, 0.4995, 0.0008], ["Ga", 0.1672, 0.8334, 0.0008], ["Ga", 0.0017, 0.9992, 0.0007], ["Ga", 0.1678, 0.3321, 1.0], ["Ga", 0.3361, 0.6673, 0.9977], ["Ga", 0.3323, 0.1652, 0.0005], ["Ga", 0.5004, 0.5029, 0.999], ["Ga", 0.6675, 0.8329, 0.9997], ["Ga", 0.495, 0.9955, 0.0004], ["Ga", 0.6652, 0.3358, 0.0004], ["Ga", 0.8344, 0.6708, 0.9998], ["Ga", 0.8323, 0.1658, 0.0014], ["N", 0.1698, 0.6664, 0.0127], ["N", 0.3344, 0.0004, 0.0144], ["N", 0.1665, 0.1665, 0.014], ["N", 0.3328, 0.5013, 0.0127], ["N", 0.501, 0.8326, 0.0131], ["N", 0.4983, 0.3351, 0.0129], ["N", 0.6663, 0.667, 0.0137], ["N", 0.834, 0.9999, 0.0132], ["N", 0.6639, 0.1654, 0.0131], ["N", 0.8335, 0.5019, 0.013], ["N", 0.0014, 0.8331, 0.0145], ["N", 0.9994, 0.3315, 0.0141], ["Ga", 0.1679, 0.6669, 0.0543], ["Ga", 0.3336, 0.0002, 0.0551], ["Ga", 0.1665, 0.1667, 0.0548], ["Ga", 0.3334, 0.5006, 0.0541], ["Ga", 0.5, 0.8329, 0.0544], ["Ga", 0.4995, 0.3339, 0.0544], ["Ga", 0.6666, 0.6666, 0.0546], ["Ga", 0.8334, 0.9996, 0.0547], ["Ga", 0.6659, 0.1663, 0.0546], ["Ga", 0.8335, 0.5008, 0.0545], ["Ga", 0.0001, 0.8331, 0.055], ["Ga", 0.0004, 0.3331, 0.0549], ["N", 0.0, 0.5, 0.0683], ["N", 0.1667, 0.8333, 0.0683], ["N", 0.0, 0.0, 0.0683], ["N", 0.1667, 0.3333, 0.0683], ["N", 0.3333, 0.6667, 0.0683], ["N", 0.3333, 0.1667, 0.0683], ["N", 0.5, 0.5, 0.0683], ["N", 0.6667, 0.8333, 0.0683], ["N", 0.5, 0.0, 0.0683], ["N", 0.6667, 0.3333, 0.0683], ["N", 0.8333, 0.6667, 0.0683], ["N", 0.8333, 0.1667, 0.0683], ["Ga", 0.0, 0.5, 0.1095], ["Ga", 0.1667, 0.8333, 0.1095], ["Ga", 0.0, 0.0, 0.1095], ["Ga", 0.1667, 0.3333, 0.1095], ["Ga", 0.3333, 0.6667, 0.1095], ["Ga", 0.3333, 0.1667, 0.1095], ["Ga", 0.5, 0.5, 0.1095], ["Ga", 0.6667, 0.8333, 0.1095], ["Ga", 0.5, 0.0, 0.1095], ["Ga", 0.6667, 0.3333, 0.1095], ["Ga", 0.8333, 0.6667, 0.1095], ["Ga", 0.8333, 0.1667, 0.1095], ["N", 0.1667, 0.6667, 0.123], ["N", 0.3333, 1.0, 0.123], ["N", 0.1667, 0.1667, 0.123], ["N", 0.3333, 0.5, 0.123], ["N", 0.5, 0.8333, 0.123], ["N", 0.5, 0.3333, 0.123], ["N", 0.6667, 0.6667, 0.123], ["N", 0.8333, 1.0, 0.123], ["N", 0.6667, 0.1667, 0.123], ["N", 0.8333, 0.5, 0.123], ["N", 0.0, 0.8333, 0.123], ["N", 1.0, 0.3333, 0.123], ["Ga", 0.1667, 0.6667, 0.1643], ["Ga", 0.3333, 1.0, 0.1643], ["Ga", 0.1667, 0.1667, 0.1643], ["Ga", 0.3333, 0.5, 0.1643], ["Ga", 0.5, 0.8333, 0.1643], ["Ga", 0.5, 0.3333, 0.1643], ["Ga", 0.6667, 0.6667, 0.1643], ["Ga", 0.8333, 1.0, 0.1643], ["Ga", 0.6667, 0.1667, 0.1643], ["Ga", 0.8333, 0.5, 0.1643], ["Ga", 0.0, 0.8333, 0.1643], ["Ga", 1.0, 0.3333, 0.1643], ["N", 0.0, 0.5, 0.1778], ["N", 0.1667, 0.8333, 0.1778], ["N", 0.0, 0.0, 0.1778], ["N", 0.1667, 0.3333, 0.1778], ["N", 0.3333, 0.6667, 0.1778], ["N", 0.3333, 0.1667, 0.1778], ["N", 0.5, 0.5, 0.1778], ["N", 0.6667, 0.8333, 0.1778], ["N", 0.5, 0.0, 0.1778], ["N", 0.6667, 0.3333, 0.1778], ["N", 0.8333, 0.6667, 0.1778], ["N", 0.8333, 0.1667, 0.1778], ["Ga", 0.0, 0.5, 0.2191], ["Ga", 0.1667, 0.8333, 0.2191], ["Ga", 0.0, 0.0, 0.2191], ["Ga", 0.1667, 0.3333, 0.2191], ["Ga", 0.3333, 0.6667, 0.2191], ["Ga", 0.3333, 0.1667, 0.2191], ["Ga", 0.5, 0.5, 0.2191], ["Ga", 0.6667, 0.8333, 0.2191], ["Ga", 0.5, 0.0, 0.2191], ["Ga", 0.6667, 0.3333, 0.2191], ["Ga", 0.8333, 0.6667, 0.2191], ["Ga", 0.8333, 0.1667, 0.2191], ["N", 0.1667, 0.6667, 0.2326], ["N", 0.3333, 1.0, 0.2326], ["N", 0.1667, 0.1667, 0.2326], ["N", 0.3333, 0.5, 0.2326], ["N", 0.5, 0.8333, 0.2326], ["N", 0.5, 0.3333, 0.2326], ["N", 0.6667, 0.6667, 0.2326], ["N", 0.8333, 1.0, 0.2326], ["N", 0.6667, 0.1667, 0.2326], ["N", 0.8333, 0.5, 0.2326], ["N", 0.0, 0.8333, 0.2326], ["N", 1.0, 0.3333, 0.2326], ["H", 0.3333, 1.0, 0.2541], ["H", 0.1667, 0.1667, 0.2541], ["H", 0.3333, 0.5, 0.2541], ["H", 0.5, 0.8333, 0.2541], ["H", 0.6667, 0.6667, 0.2541], ["H", 0.6667, 0.1667, 0.2541], ["H", 0.8333, 0.5, 0.2541], ["H", 0.0, 0.8333, 0.2541], ["H", 1.0, 0.3333, 0.2541], ["N", 0.6453, 0.8553, 0.787], ["Ti", 0.8277, 0.9345, 0.8013], ["O", 0.9606, 0.2651, 0.6789], ["O", 0.4482, 0.7148, 0.8473], ["O", 0.8669, 0.9655, 0.9092], ["O", 0.6749, 0.3834, 0.7489], ["Ti", 0.8174, 0.8246, 0.9396], ["O", 0.8458, 0.1547, 0.6297], ["O", 0.5596, 0.7164, 0.6946], ["O", 0.3441, 0.0477, 0.6797], ["O", 0.8243, 0.178, 0.961], ["O", 0.9963, 0.4763, 0.9623], ["Ti", 0.109, 0.8027, 0.8358], ["O", 0.5452, 0.9456, 0.6742], ["O", 0.8399, 0.3243, 0.8414], ["Ba", 0.8716, 0.6346, 0.7789], ["Ti", 0.1396, 0.0315, 0.7832], ["O", 0.2899, 0.8908, 0.7396], ["Ba", 0.8676, 0.5413, 0.9243], ["Ba", 0.0277, 0.1707, 0.7262], ["O", 0.6685, 0.8044, 0.6321], ["O", 0.6744, 0.4729, 0.8172], ["O", 0.237, 0.1213, 0.7544], ["Ti", 0.651, 0.1636, 0.9476], ["O", 0.3721, 0.6958, 0.9585], ["Ba", 0.8419, 0.702, 0.6645], ["O", 0.2502, 0.775, 0.6846], ["Ti", 0.3587, 0.8303, 0.9338], ["Ti", 0.3683, 0.8827, 0.6498], ["N", 0.2438, 0.7977, 0.8588], ["N", 0.1486, 0.8665, 0.796], ["O", 0.9673, 0.6258, 0.8326], ["O", 0.2157, 0.1611, 0.8118], ["Ti", 0.7955, 0.4625, 0.8416], ["O", 0.3123, 0.1842, 0.6321], ["Ti", 0.438, 0.8489, 0.8644], ["O", 0.3067, 0.1439, 0.9622], ["O", 0.0177, 0.8397, 0.9156], ["Ti", 0.9425, 0.2946, 0.8094], ["N", 0.5946, 0.1212, 0.7814], ["O", 0.4954, 0.4745, 0.7293], ["O", 0.7838, 0.1882, 0.7336], ["Ti", 0.2493, 0.8066, 0.7738], ["O", 0.1992, 0.8924, 0.6324], ["Ba", 0.6085, 0.6172, 0.8603], ["O", 0.0121, 0.9979, 0.6322], ["Ti", 0.506, 0.6506, 0.9357], ["O", 0.148, 0.1714, 0.6721], ["Ti", 0.1784, 0.2506, 0.8412], ["Ti", 0.3059, 0.3463, 0.65], ["Ba", 0.4563, 0.3306, 0.7829], ["O", 0.4091, 0.5375, 0.9086], ["O", 0.4982, 0.0392, 0.6282], ["O", 0.4275, 0.6908, 0.747], ["Ti", 0.603, 0.0026, 0.8059], ["O", 0.6815, 0.6905, 0.9168], ["O", 0.0966, 0.3585, 0.8343], ["Ba", 0.1172, 0.5305, 0.6618], ["O", 0.8311, 0.8169, 0.8244], ["O", 0.6545, 0.3205, 0.9613], ["Ti", 0.0241, 0.9985, 0.8911], ["O", 0.7419, 0.485, 0.8754], ["O", 0.4962, 0.5178, 0.9604], ["O", 0.1706, 0.1105, 0.9126], ["O", 0.3275, 0.4629, 0.6806], ["O", 0.1492, 0.6187, 0.7719], ["Ti", 0.195, 0.4718, 0.768], ["Ti", 0.1635, 0.9905, 0.9448], ["O", 0.4064, 0.8388, 0.7947], ["Ti", 0.6365, 0.8516, 0.6667], ["O", 0.3277, 0.3539, 0.8606], ["O", 0.2231, 0.4454, 0.7311], ["O", 0.3595, 0.517, 0.7909], ["O", 0.9555, 0.9668, 0.7727], ["O", 0.4597, 0.4639, 0.6306], ["Ba", 0.4251, 0.3113, 0.9189], ["O", 0.07, 0.8893, 0.8643], ["Ba", 0.7989, 0.1358, 0.8779], ["O", 0.6861, 0.4385, 0.6842], ["Ba", 0.6845, 0.221, 0.6631], ["N", 0.9189, 0.5763, 0.6253], ["O", 0.4971, 0.9949, 0.9603], ["Ti", 0.1697, 0.8353, 0.8946], ["N", 0.0568, 0.3035, 0.7785], ["Ti", 0.172, 0.0289, 0.6541], ["O", 0.8116, 0.6526, 0.7239], ["O", 0.6812, 0.8323, 0.9605], ["Ba", 0.2064, 0.5244, 0.879], ["Ti", 0.4079, 0.5557, 0.7137], ["O", 0.8702, 0.3863, 0.7871], ["O", 0.1612, 0.343, 0.6305], ["Ti", 0.7403, 0.2672, 0.7613], ["Ti", 0.0019, 0.328, 0.9469], ["O", 0.9917, 0.3467, 0.9105], ["O", 0.5621, 0.0083, 0.8442], ["N", 0.4642, 0.83, 0.905], ["N", 0.3412, 0.7303, 0.6319], ["Ti", 0.6684, 0.4875, 0.7185], ["O", 0.8193, 0.9771, 0.6775], ["O", 0.8365, 0.6924, 0.9616], ["O", 0.0029, 0.9772, 0.9618], ["O", 0.8158, 0.0938, 0.8141], ["Ti", 0.9575, 0.1372, 0.6566], ["Ti", 0.2318, 0.9075, 0.7021], ["O", 0.6522, 0.1931, 0.9126], ["O", 0.1694, 0.6963, 0.9145], ["O", 0.0772, 0.8992, 0.6863], ["O", 0.1495, 0.3227, 0.9613], ["Ti", 0.4618, 0.7087, 0.7842], ["Ba", 0.5635, 0.9436, 0.7295], ["O", 0.3074, 0.9688, 0.9151], ["O", 0.0331, 0.1174, 0.8626], ["O", 0.1871, 0.8525, 0.9625]]}, "definitions": "The barrier for holes is the channel's valence edge less the insulator's, and that for electrons is the insulator's conduction edge less the channel's. By our own rule, the glass's valence edge passes over one filled level for every 20 anions, which in oxides usually puts it 0.2 to 0.7 eV under the highest, and with nitrogen can put it further. Its conduction edge passes over up to as many empty levels that are spread over fewer than ten atoms.", "run_times": ["r²SCAN and HSE06 on the channel's crystal (4 atoms): 11 s on 16 vCPUs (Intel Xeon).", "melt, quench and vibrations of the glass with PET-MAD, 6 runs (97 atoms): 1,449 to 1,665 s each on 4 vCPUs (AMD EPYC).", "r²SCAN relaxation of the glass in the DFT code, 6 runs (97 atoms): 287 to 1,271 s each on 16 vCPUs (Intel Xeon).", "levels of the glass in the DFT code, once with HSE06 and twice with dielectric-dependent PBE0, 6 runs (97 atoms): 453 to 743 s each on 16 vCPUs (Intel Xeon).", "melt and quench of the insulator on the channel with PET-MAD, 10 runs (281 atoms): 1,056 to 3,447 s each on 16 vCPUs (AMD EPYC).", "r²SCAN relaxation of the stack in the DFT code, 10 runs (371 atoms): 430 to 963 s each on 16 vCPUs (Intel Xeon)."]}